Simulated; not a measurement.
{"material": "amorphous Ta₅₄Nb₃₆Si₁₀ oxide", "nominal_atomic_percent": {"Nb": 10.43, "O": 71.01, "Si": 2.9, "Ta": 15.65}, "how_its_cells_were_made": "The learned potential PET-MAD-S 1.6 cooled 6 melts of about 100 atoms (starting temperature 3900 to 4400 K) at 87 to 98 K/ps, with its pressure corrected to DFT's, to 45% of their starting temperature, and then to 300 K in a few ps. VASP, in r²SCAN+rVV10 without spin, then relaxed each glass's atoms and volume at 0 K. Springs kept the hot anions from pairing. So fast a quench leaves more disorder than a real glass has, and the composition may really crystallise or unmix.", "cell": "Number 3 of 6. One cell's values scatter about the glass's.", "atoms_in_the_cell": {"Nb": 10, "O": 71, "Si": 3, "Ta": 16}, "structure": {"method": "A learned potential's quench, last relaxed in r²SCAN+rVV10 by our DFT code.", "cubic_cell_side_angstrom": 11.312, "positions_angstrom": {"Nb": [[8.62, 6.07, 1.39], [10.19, 9.53, 9.37], [0.12, 1.54, 8.19], [4.56, 7.29, 4.97], [2.12, 2.59, 10.72], [0.61, 6.97, 0.15], [2.17, 0.63, 3.15], [5.56, 6.04, 8.3], [8.98, 9.62, 5.86], [2.67, 5.81, 9.27]], "O": [[3.03, 10.48, 10.82], [4.85, 8.77, 3.89], [10.59, 7.94, 10.23], [9.74, 5.99, 3.3], [6.39, 9.77, 2.03], [4.01, 11.21, 1.92], [2.53, 2.58, 3.23], [9.37, 4.68, 5.44], [0.76, 5.42, 10.07], [0.86, 1.13, 4.31], [9.97, 9.27, 7.52], [8.1, 11.2, 0.82], [6.14, 7.73, 8.88], [6.08, 3.61, 1.11], [1.0, 9.73, 9.55], [7.0, 5.87, 2.55], [7.33, 9.15, 6.71], [5.68, 1.79, 6.14], [2.75, 7.26, 5.25], [7.53, 5.63, 11.31], [4.39, 6.12, 9.9], [9.17, 7.76, 5.26], [0.18, 3.65, 3.53], [2.16, 4.75, 4.51], [0.05, 6.41, 5.44], [2.23, 7.22, 10.57], [6.53, 3.28, 3.97], [0.06, 2.11, 6.38], [3.74, 1.68, 11.26], [1.55, 0.93, 9.75], [5.05, 5.66, 4.32], [8.69, 8.0, 1.51], [0.32, 2.89, 9.78], [7.87, 2.81, 6.68], [7.17, 1.84, 10.22], [8.89, 4.11, 1.97], [8.17, 9.73, 3.92], [5.56, 11.01, 11.2], [6.31, 10.71, 8.77], [8.96, 2.27, 4.13], [3.69, 0.2, 4.36], [3.86, 0.68, 8.15], [1.46, 10.14, 3.26], [2.9, 2.16, 5.94], [3.88, 4.74, 2.21], [11.17, 8.09, 3.47], [2.86, 3.88, 9.66], [8.97, 3.61, 10.68], [1.59, 6.74, 7.9], [3.73, 9.28, 8.21], [0.87, 8.76, 0.9], [1.39, 0.03, 7.42], [10.23, 5.78, 0.29], [8.43, 9.86, 9.87], [6.18, 4.37, 9.34], [5.0, 10.32, 6.19], [10.58, 10.79, 10.98], [1.51, 0.64, 1.26], [10.28, 10.3, 2.37], [1.56, 3.45, 0.94], [1.31, 4.19, 6.76], [3.8, 5.58, 7.55], [8.29, 0.19, 5.89], [1.28, 5.99, 1.73], [9.97, 3.28, 8.17], [7.08, 5.44, 7.24], [10.16, 0.39, 8.57], [5.3, 7.45, 6.63], [9.49, 5.61, 8.56], [6.43, 0.53, 3.89], [10.66, 10.12, 5.0]], "Si": [[11.25, 9.71, 3.56], [4.09, 0.14, 0.3], [10.31, 7.08, 4.38]], "Ta": [[8.69, 4.42, 7.13], [7.23, 0.0, 10.43], [10.37, 4.46, 9.76], [0.99, 10.47, 0.14], [1.39, 2.88, 5.2], [4.22, 0.76, 6.29], [5.79, 4.5, 2.84], [7.45, 1.67, 5.19], [2.55, 10.64, 8.71], [7.06, 3.73, 10.81], [8.43, 9.79, 2.11], [5.29, 10.53, 3.28], [5.75, 9.29, 7.73], [1.66, 5.95, 6.21], [2.1, 4.45, 2.55], [9.66, 3.94, 3.63]]}}, "density": {"method": "The volume that VASP's r²SCAN+rVV10 gave after the learned potential's quench.", "known_error": "It was 4% from the measured density (root mean square) in 45 oxide glasses and dense films.", "g_per_cm3": 5.79}, "thermal_conductivity": {"method": "Calculated by the harmonic theory of Allen and Feldman, in r²SCAN+rVV10 without spin, by our plane-wave PAW DFT code. That relaxed the cell's atoms again at its volume, to 0.003 eV/Å, and found its force constants by perturbation theory, at 500 eV and Γ. They were interpolated to 4×4×4 wavevectors, with the long-ranged forces of the Born charges. A mode's diffusivity sums its couplings to the others by the heat flux, and we gave that sum's delta function a Gaussian's standard deviation of 1.1 meV, which is four spacings of the lower half of the modes. The modes have Bose–Einstein statistics, and the structure is frozen at every temperature. Anharmonicity, the long free paths of sound waves, any electrons' heat and a film's interfaces are left out.", "known_error": "It usually reads low, and it failed its check on films. For about 55 bulk oxide glasses at room temperature, it gave a median 0.8 of the measured value, and 0.65 to 1.1 for eight in ten. About a quarter of those were measured as diffusivities, which we multiplied by our own heat capacities. For 19 oxide and nitride films the median was 0.8 too, but that range was 0.5 to 1.6, and it predicted the changes between one laboratory's films no better than assuming none. In–Zn and In–Ga–Zn oxides read 0.45 to 0.75, and no oxide of Hf or Zr could be checked. Other temperatures are nearly unchecked, and the cold values can be much lower still, as Si₃N₄'s was at 100 K.", "at_300_k_w_per_m_k": 0.654, "along_x_y_and_z_at_300_k_w_per_m_k": [0.683, 0.65, 0.631], "by_temperature_w_per_m_k": {"100 K": 0.345, "150 K": 0.464, "200 K": 0.548, "250 K": 0.609, "300 K": 0.654, "400 K": 0.714, "500 K": 0.749, "600 K": 0.771}}, "dielectric_response": {"method": "Perturbation theory in r²SCAN+rVV10 by our DFT code, on a shifted 2×2×2 mesh, with the ions' part from the harmonic modes at Γ. One soft mode can dominate that part in a cell.", "known_error": "These weren't themselves checked against measurements. In 356 oxide cells both constants were a median 2% above those of a method in VASP, whose static constant erred by about 25% against measured oxides. That one was 1.6 to 1.8 times too high for five of nine films with much La or Zr, and only 0.4 to 0.6 of the four highest measured constants, those of Nb₂O₅, SrTa₂O₆, LaLuO₃ and a bismuth borate.", "electronic_dielectric_constant": 4.12, "static_dielectric_constant": 19.0, "mean_born_charges_e": {"Nb": 6.16, "O": -2.42, "Si": 4.04, "Ta": 6.13}}, "run_times": ["r²SCAN+rVV10 relaxation, perturbation theory with a field and Allen–Feldman sums in our DFT code (100 atoms): 607 s on 16 vCPUs (AMD EPYC)."]}